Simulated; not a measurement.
{"formula": "Zn4AsNCl2", "space_group": "I-4", "property": "relaxed structure and formation energy", "method": {"name": "r²SCAN", "program": "dft", "known_error": "On compounds other than oxides and halides in our tests, it missed measured formation enthalpies by 0.06 eV per atom and volumes by 1.6% on average. Its competing phases and elements may have used any of our builds. Put on one zero, their energies agreed within 0.13 meV per atom in nine of ten, but about one magnetic run in fifty ended in another state."}, "notes": ["A learned potential took the relaxation's first steps, and DFT finished it. No distortion of lower symmetry was looked for, except any that an order of spins or orbitals brings, so the crystal may be unstable against one.", "The hull is built from a list of measured and predicted phases of these elements, in the same method. Most of those were relaxed by a learned potential and then loosely by DFT, which in a few left the potential's cell as it was.", "A label such as Cl1 counts that element's sites, in the structure's order.", "Our list of phases has no other structure of this formula, so none was compared.", "The gap in r²SCAN is typically 20 to 30% too narrow, by our tests."], "structure": {"cell": {"a": 5.432, "c": 10.736}, "sites": [["Zn", "8g", 0.1698, 0.2851, 0.1378], ["As", "2a", 0, 0, 0], ["N", "2c", 0, 0.5, 0.25], ["Cl", "2b", 0, 0, 0.5], ["Cl", "2d", 0, 0.5, 0.75]], "relaxed_in": "r²SCAN", "before_relaxation": {"source": "a calculated one from the Open Quantum Materials Database", "space_group": "I-4", "cell": {"a": 5.499, "c": 10.874}, "sites": [["Zn", "8g", 0.1684, 0.2842, 0.1379], ["As", "2a", 0, 0, 0], ["N", "2c", 0, 0.5, 0.25], ["Cl", "2b", 0, 0, 0.5], ["Cl", "2d", 0, 0.5, 0.75]]}}, "values": {"formation_energy_eV_per_atom": -0.605, "energy_above_hull_meV_per_atom": 46, "cohesive_energy_eV_per_atom": 2.62, "band_gap_eV": 1.72, "gap_is_direct": false, "least_direct_gap_eV": 1.8, "density_g_per_cm3": 4.42, "volume_Å3_per_atom": 19.8, "magnetic_order": "none", "dimensions_of_bonding": 3, "is_polar": false, "nearest_neighbours_Å": {"Zn–N": 1.91, "Zn–As": 2.33, "Zn–Cl": 2.6}, "neighbours": {"Zn": "1 N at 1.91 Å, 1 As at 2.33 Å and 2 Cl at 2.60 and 2.66 Å [ZnNAsCl₂ tetrahedron, uneven bonds, angles 93 to 128°]", "As": "4 Zn at 2.33 Å", "N": "4 Zn at 1.91 Å", "Cl1": "4 Zn at 2.60 Å", "Cl2": "4 Zn at 2.66 Å"}, "shortest_distances_of_other_pairs_Å": {"Zn–Zn": 2.98}, "lowest_mixture_of_other_formulas": [{"formula": "Zn2NCl", "space_group": "Pna2_1", "share_of_atoms": 0.5, "formation_energy_eV_per_atom": -0.645, "structure_is_from": "the Materials Project"}, {"formula": "Zn3As2", "space_group": "I4_1/acd", "share_of_atoms": 0.312, "formation_energy_eV_per_atom": -0.221, "structure_is_from": "the Materials Project"}, {"formula": "ZnCl2", "space_group": "I-42d", "share_of_atoms": 0.188, "formation_energy_eV_per_atom": -1.381, "structure_is_from": "the Materials Project"}], "energy_above_that_mixture_meV_per_atom": 46}, "notes_on_the_results": {"notes": ["Through its 1 As, 1 N and 2 Cl, Zn shares corners with 12 Zn (Zn–N/As/Cl–Zn 101 to 126°).", "The formation energy is relative to hcp Zn, black As (not its usual form), N₂ molecules and Cl₂ molecules.", "No moments survive from a start with parallel spins.", "The band gap is indirect, from a point near k = (0.33, 0.33, 0) to Γ. The least direct gap lies at Γ. Here k is in the reciprocal axes of the conventional cell."]}, "run_times": {"relaxation_and_ground_state": ["The learned potential PET-MAD, first guess at the structure, which DFT may not use (8 atoms): 10 s on 4 vCPUs (AMD EPYC).", "r²SCAN single point, 2 runs (8 atoms): 18 s (245 k-points) and 19 s (75 k-points, spin-polarised) on 4 vCPUs (Intel Xeon).", "r²SCAN relaxation (8 atoms, 75 k-points, 4 steps): 14 s on 4 vCPUs (Intel Xeon).", "r²SCAN single point with band energies, 2 runs (8 atoms, 75 k-points): 15 s (bands at 18 k-points) and 21 s (bands at 81 k-points) on 4 vCPUs (Intel Xeon).", "Together these used 6.5 vCPU-minutes."]}}